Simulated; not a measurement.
{"formula": "Rh2TiIn", "space_group": "P4/mmm", "property": "electric field gradients and quadrupole couplings", "method": {"name": "r²SCAN", "program": "dft", "known_error": "In our tests on 74 crystals, 83 quadrupole couplings of various elements lay typically 10% from the measured ones, and within 25% four times in five, though small ones can be far off."}, "notes": ["The gradients are for atoms at rest. Vzz is the tensor's principal value of largest size. A coupling is the size of eQVzz/h, for the isotope's tabulated quadrupole moment Q (Stone, IAEA, INDC(NDS)-0833, 2021).", "Spin–orbit coupling is left out, which can move the gradients at and beside In. In our tests it moved some heavy elements' by next to nothing, and Bi's in Bi₂Se₃ by over half."], "caution": "Some of these results are doubtful; see the notes after them.", "structure": {"cell": {"a": 3.062, "c": 6.697}, "sites": [["Rh", "2g", 0, 0, 0.222], ["Ti", "1c", 0.5, 0.5, 0], ["In", "1d", 0.5, 0.5, 0.5]], "relaxed_in": "r²SCAN", "starting_structure": "a calculated one from the Alexandria database"}, "values": {"sites": {"Rh": {"Vzz_1e21_V_per_m2": -4.09, "asymmetry": 0.0}, "Ti": {"Vzz_1e21_V_per_m2": 1.54, "asymmetry": 0.0, "isotope": "49Ti", "quadrupole_coupling_size_MHz": 9.2, "highest_NQR_line_MHz": 1.97}, "In": {"Vzz_1e21_V_per_m2": -8.0, "asymmetry": 0.0, "Vzz_axis": "along c", "isotope": "115In", "quadrupole_coupling_size_MHz": 149, "highest_NQR_line_MHz": 24.9}}}, "ground_state": {"method": "r²SCAN", "program": "dft", "energy_above_hull_meV_per_atom": 39, "magnetic_order": "none"}, "notes_on_the_results": {"notes": ["By Löwdin's projections, In's p orbital along the axis of Vzz holds 0.90 electrons, and the two across it 0.71 each on average. These counts move charge from anions to cations, so they compare only between sites with like neighbours, and to about 0.03 electron. In our tests an imbalance of under 0.2 electron followed the gradient poorly.", "At Rh and Ti, a coarser mesh of k-points may change the gradient by up to a quarter, or by 0.04 × 10²¹ V/m² where it is small.", "The remaining notes are on the crystal's structure and ground state.", "The crystal lies 39 meV per atom above another structure of this formula, one from OQMD in space group I4/mmm."]}, "run_times": {"this_property": ["r²SCAN single point with electric field gradients (4 atoms, 15,552 k-points): 16 s on 16 vCPUs (AMD EPYC).", "r²SCAN single point with electric field gradients (4 atoms, 6,144 k-points): 22 s on 4 vCPUs (AMD EPYC).", "r²SCAN single point (4 atoms, 3,150 k-points): 15 s on 4 vCPUs (AMD EPYC).", "Together these used 6.7 vCPU-minutes."]}}